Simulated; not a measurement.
{"formula": "YCu2Al", "space_group": "R-3m", "property": "plasma frequency and Fermi velocity", "method": {"name": "r²SCAN", "program": "The DFT code and BoltzTraP2 26.3.1", "known_error": "In our tests on 28 metals, its plasma frequencies missed the measured ones by 13% in the median and were mostly too high, most of all in the magnets Fe and FeSn, at 1.7 and 2.6 times the measured."}, "notes": ["BoltzTraP2 interpolated the bands from 299 irreducible k-points. The sums over the Fermi surface are at 300 K, without spin–orbit coupling. The plasma frequency is Drude's, unscreened. All electrons are taken to have one mean free path λ, which isn't calculated. Correlations that make electrons heavier are left out."], "values": {"plasma_frequency_eV": 5.13, "rms_fermi_velocity_1e5_m_per_s": 7.03, "resistivity_times_mean_free_path_1e-16_ohm_m2": 13.7, "lowest_plasma_frequency_eV": 3.72, "highest_plasma_frequency_eV": 5.71, "resistivity_times_mean_free_path_along_best_axis_1e-16_ohm_m2": 11.4, "resistivity_times_mean_free_path_along_worst_axis_1e-16_ohm_m2": 22.9}, "structure": {"cell": {"a": 4.264, "c": 13.31}, "sites": [["Y", "3a", 0, 0, 0], ["Cu", "6c", 0, 0, 0.2081], ["Al", "3b", 0, 0, 0.5]], "relaxed_in": "r²SCAN", "starting_structure": "a calculated one from the Alexandria database"}, "ground_state": {"method": "r²SCAN", "program": "dft", "energy_above_hull_meV_per_atom": 34, "magnetic_order": "none"}, "notes_on_the_results": {"notes": ["The plasma frequency is 5.71 eV in the ab plane and 3.72 along c, with a root mean square of 5.13. On their own k-mesh, these sums have 0.36 states per eV and atom at the Fermi level.", "The resistivity times λ is 11.4 × 10⁻¹⁶ Ω m² in the ab plane and 22.9 along c, with a harmonic mean of 13.7.", "The remaining notes are on the crystal's structure and ground state.", "Another structure of this formula, one from Alexandria in space group P6_3/mmc, lies 17 meV per atom below the crystal."]}, "run_times": {"this_property": ["r²SCAN single point with band energies, 3 runs (4 atoms, 675 k-points): from 12 s (bands at 146 k-points) to 16 s (bands at 320 k-points) on 4 vCPUs (Intel Xeon), summing to 43 s.", "BoltzTraP2, band interpolation and Boltzmann transport, 2 runs (4 atoms, 3 bands): 8 s (146 irreducible k-points) and 8 s (299 irreducible k-points) on 4 vCPUs (AMD EPYC).", "Together these used 3.9 vCPU-minutes."]}}